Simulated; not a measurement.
{"formula": "V6WFe", "space_group": "Amm2", "property": "magnetic moments under pressure", "method": {"name": "r²SCAN, from cells of slightly less and more volume with the shape and atoms relaxed, at 0 K", "program": "dft", "known_error": "In our tests of r²SCAN on three strongly magnetic metals, the net moment's fall with pressure was within 12% of the measured one in two of them, but three times too small in YFe₂, and in 29 crystals whose d ln m/d ln V was 1 or more, another meta-GGA found no magnetic order in half, and typically differed by a factor of two in the rest."}, "notes": ["The values leave out spin–orbit coupling.", "The remaining notes are on the crystal's structure and ground state.", "r²SCAN puts the magnetic metals Cr, Fe and Co too low in energy beside many of their compounds, so one that has been made can seem unstable, most of all where that element is among its competing phases.", "r²SCAN can give a metal moments that are too large, or that the real one lacks, and can choose the wrong order."], "structure": {"cell": {"a": 4.233, "b": 5.982, "c": 8.388}, "sites": [["V", "2a", 0, 0, 0], ["V", "2b", 0.5, 0, 0.2403], ["V", "4d", 0, 0.2482, 0.7448], ["V", "4e", 0.5, 0.2463, 0.9934], ["W", "2a", 0, 0, 0.4928], ["Fe", "2b", 0.5, 0, 0.7461]], "relaxed_in": "r²SCAN", "starting_structure": "a calculated one from the Alexandria database"}, "values": {"log_moment_slope_with_log_volume": 6.9, "hydrostatic_bulk_modulus_GPa": 176}, "ground_state": {"method": "r²SCAN", "program": "dft", "energy_above_hull_meV_per_atom": 31, "magnetic_order": "ferrimagnetic"}, "notes_on_the_results": {"notes": ["With 2% less and more volume (steps of 0.02 in ln V), and the shape and atoms relaxed, in the same magnetic order, the pressure changes by +3.66 and −3.36 GPa, which is a bulk modulus of 176 GPa. Each 1% of volume changes a by 0.31%, b by 0.34% and c by 0.36%.", "The integral of the spin density's size, which is 0.64 μB per atom, changes by −14.12% when squeezed and by +13.47% when stretched, so d ln m/d ln V is 6.90. The net moment changes by −0.171 and +0.157 μB per formula unit."]}, "run_times": {"this_property": ["r²SCAN relaxation in a fixed cell, 8 runs (8 atoms, 900 k-points, spin-polarised): from 33 s (2 steps) to 71 s (5 steps) on 16 vCPUs (AMD EPYC), summing to 6.9 min."]}}